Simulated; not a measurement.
{"formula": "CsTlGeS3", "space_group": "P-1", "property": "orbital make-up of the electronic states", "method": {"name": "r²SCAN+rVV10, with Löwdin's projections of the states", "program": "our DFT code", "known_error": "In our tests on 61 crystals, our DFT code and VASP agreed within 0.05 eV on a centre and 1 point on a share nine times in ten, but another choice of orbitals often changes a share by 10 to 60% of itself, and typically moves a centre by 0.1 eV, or by 0.3 for an early metal's d and 0.7 for a metal's p."}, "notes": ["Our DFT code projects the states on free atoms' orbitals, made orthogonal by Löwdin's method, and our own script averages over energy, so counts and shares are approximate.", "A shell's centre is the mean energy of the middle 80% of its filled states, over all its element's atoms, and its marks are the means around their 10% and 90% points. Its count includes its share of the bonds, so a formally empty shell has one too.", "Energies are from the valence-band top, and states are counted down to −17 eV. A shell may have gaps between its marks, so its centre is a mean and needn't be a level. Weight in a distant band can pull a mark far out, and the centre too.", "The shares of the highest filled and the lowest empty state are means over any states that are degenerate with them. Those within 0.3 eV can differ, since a flatter band nearby can outweigh that state.", "The rest of the states lies in shells that aren't named, such as most elements' outer s, or in no orbital, as between the atoms. Most metals' empty p shells aren't projected on, so their neighbours' counts and shares take in part of that weight.", "The empty d shell of Cs isn't projected on, so the other atoms' shares take in part of that weight.", "These states are calculated without spin–orbit coupling, which would split Cs 5p and Tl 6p.", "The remaining notes are on the crystal's structure and ground state.", "The gap in r²SCAN+rVV10 is typically 20 to 30% too narrow, by our tests."], "values": {"filled_shells": {"Cs 5p": {"electrons_per_atom": 6.0, "centre_eV": -7.7, "lower_mark_eV": -7.9, "upper_mark_eV": -7.3}, "Tl 6s": {"electrons_per_atom": 1.9, "centre_eV": -3.83, "lower_mark_eV": -5.3, "upper_mark_eV": -0.4}, "Tl 6p": {"electrons_per_atom": 0.9, "centre_eV": null, "lower_mark_eV": null, "upper_mark_eV": -0.6}, "Ge 4s": {"electrons_per_atom": 1.2, "centre_eV": -9.83, "lower_mark_eV": -14.5, "upper_mark_eV": -6.3}, "Ge 4p": {"electrons_per_atom": 2.2, "centre_eV": null, "lower_mark_eV": null, "upper_mark_eV": -2.6}, "S 3p": {"electrons_per_atom": 4.7, "centre_eV": -1.98, "lower_mark_eV": -5.4, "upper_mark_eV": -0.6}}, "shares_within_0.3_eV_of_the_valence_band_top_percent": {"S 3p": 70, "Tl 6s": 22, "Tl 6p": 5, "Ge 4p": 1, "the rest": 3}, "shares_within_0.3_eV_of_the_conduction_band_bottom_percent": {"S 3p": 38, "Ge 4s": 26, "Tl 6p": 19, "Ge 4p": 6, "Tl 6s": 1, "the rest": 11}, "shares_of_the_highest_filled_state_percent": {"S 3p": 69, "Tl 6s": 24, "Tl 6p": 4, "Ge 4s": 1, "the rest": 2}, "shares_of_the_lowest_empty_state_percent": {"S 3p": 37, "Ge 4s": 25, "Tl 6p": 21, "Ge 4p": 6, "Tl 6s": 1, "the rest": 11}}, "structure": {"cell": {"a": 6.928, "b": 7.312, "c": 8.584, "alpha": 75.31, "beta": 66.42, "gamma": 65.48}, "sites": [["Cs", "2i", 0.2199, 0.4214, 0.1721], ["Tl", "2i", 0.4098, 0.8108, 0.382], ["Ge", "2i", 0.1223, 0.9522, 0.8098], ["S", "2i", 0.1508, 0.1753, 0.5889], ["S", "2i", 0.2404, 0.9887, 0.0102], ["S", "2i", 0.2896, 0.643, 0.743]], "relaxed_in": "r²SCAN+rVV10", "starting_structure": "a calculated one from the Open Quantum Materials Database"}, "ground_state": {"method": "r²SCAN+rVV10", "program": "our DFT code", "energy_above_hull_meV_per_atom": 0, "magnetic_order": "none"}, "notes_on_the_results": {"notes": ["Part of Tl 6p lies far down, among the s bands, which pull its lower mark down to −12.5 eV, and can pull its centre too, which comes out at −3.51 eV, so neither is given as a value.", "Part of Ge 4p lies far down, among the s bands, which pull its lower mark down to −12.6 eV, and can pull its centre too, which comes out at −6.20 eV, so neither is given as a value.", "The highest energy at which Cs 5p holds most of the states is −7.46 eV, with no empty range between that and the next filled states."]}, "run_times": {"this_property": ["Our DFT code, r²SCAN+rVV10 single point with density of states (12 atoms, 80 k-points, 630-point k-mesh for the density of states): 67 s on 16 vCPUs (Intel Xeon)."]}}